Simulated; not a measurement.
{"formula": "MgB12C2", "space_group": "Imma", "property": "large polarons", "method": {"name": "r²SCAN, by Fröhlich's model and Feynman's solution of it, from the band masses, the Born charges and the vibrations at Γ", "program": "dft", "known_error": "In our tests on six simple semiconductors and halides, the electrons' coupling lay within 20% of the value that follows from measurements in five (listed by Devreese, arXiv:cond-mat/0004497) and was half of it in CuCl (whose measured phonon we took from memory), and holes, edges of d or f bands and compounds of Pb, Bi or Po weren't tested."}, "notes": ["Masses are in electron masses, at the polar phonons' energy from each band edge, and α is the Fröhlich coupling. The model leaves out short-range forces, which can trap a carrier whatever its α.", "Here k is in the reciprocal vectors of the cell that is given.", "The remaining notes are on the crystal's structure and ground state.", "The gap in r²SCAN is typically 20 to 30% too narrow, by our tests."], "structure": {"cell": {"a": 5.603, "b": 9.802, "c": 7.916}, "sites": [["Mg", "4e", 0, 0.25, 0.1379], ["B", "8h", 0, 0.0936, 0.6814], ["B", "8h", 0, 0.1671, 0.4794], ["B", "16j", 0.1615, 0.0641, 0.3396], ["B", "16j", 0.2396, 0.085, 0.948], ["C", "8h", 0, 0.1619, 0.871]], "relaxed_in": "r²SCAN", "starting_structure": "a calculated one from the Materials Project"}, "values": {"electron_frohlich_coupling": null, "electron_polaron_binding_meV": null, "electron_polaron_mass_m_e": null, "hole_frohlich_coupling": 1.08, "hole_polaron_binding_meV": 36, "hole_polaron_mass_m_e": 1.3, "mean_longitudinal_polar_phonon_meV": 34}, "ground_state": {"method": "r²SCAN", "program": "dft", "energy_above_hull_meV_per_atom": 0, "magnetic_order": "none"}, "notes_on_the_results": {"notes": ["ε∞ is 7.39 and ε₀ is 11.7, and 1/ε∞ − 1/ε₀, as a mean over directions, is 0.0487. The longitudinal polar modes that screen most lie between 21 and 68 meV. One mean stands for them only roughly.", "Electrons, at the zone-boundary point k = (0.5, 0, 0.5): the conductivity mass is 0.45, and α uses ⟨√m⟩² = 0.47. Summed over the polar modes, α is 0.70, and with a mean phonon of 33 meV the length √(ħ/2mω) is 15.5 Å. The polaron is bound by 23.7 meV, and its mass is 0.51. None of these numbers for the electrons counts as a value, since in r²SCAN another valley at a point near k = (0.25, 0, 0), or a flat stretch of the band, lies within 0.05 eV of their edge, and the model leaves that out.", "Holes, at a point near k = (0.06, 1, 0): the conductivity mass is 1.0, and α uses ⟨√m⟩² = 1.1. Summed over the polar modes, α is 1.08, and with a mean phonon of 33 meV the length √(ħ/2mω) is 10.1 Å. The polaron is bound by 36.5 meV, and its mass is 1.3. By direction and band, the masses run from about 0.64 to 1.9 or more, so one mass stands for them only roughly. Another valley at a point near k = (0.28, 0, 0), 0.15 eV further from the gap, is left out."]}, "run_times": {"this_property": ["r²SCAN DFPT Γ-point phonons, permittivity and Born charges with their ground state (30 atoms, 75 k-points, 75-point k-mesh for the density and further k-points of its own for the field's response): 52 s on 16 vCPUs (AMD EPYC).", "r²SCAN single point with band energies, 2 runs (30 atoms, 45 k-points): 8 s (bands at 105 k-points) and 12 s (bands at 99 k-points) on 16 vCPUs (AMD EPYC).", "r²SCAN single point with band energies, 6 runs (30 atoms, 45 k-points): from 8 s (bands at 12 k-points) to 10 s (bands at 20 k-points) on 4 vCPUs (AMD EPYC), summing to 53 s.", "Together these used 23 vCPU-minutes."]}}